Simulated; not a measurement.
{"formula": "TiCoAl2", "space_group": "P4/mmm", "property": "electric field gradients and quadrupole couplings", "method": {"name": "r²SCAN", "program": "dft", "known_error": "In our tests on 74 crystals, none a known magnet or with a U, 83 quadrupole couplings lay typically 10% from the measured ones, but small ones can be far off, and in four salts with nearly degenerate d orbitals Fe's Mössbauer splittings were mostly 1.6 to 3 times too large."}, "notes": ["The gradients are for atoms at rest. Vzz is the tensor's principal value of largest size. A coupling is the size of eQVzz/h, for the isotope's tabulated quadrupole moment Q (Stone, IAEA, INDC(NDS)-0833, 2021).", "The gradients are those of the magnetic state, whose order, uneven filling of the orbitals or slight distortion can give a site a gradient or an asymmetry that the structure's symmetry forbids. Where it makes a site's atoms differ, the largest is given. An NQR line leaves out the hyperfine field of that order, which would split it.", "The remaining notes are on the crystal's structure and ground state.", "r²SCAN puts the magnetic metals Cr, Fe and Co too low in energy beside many of their compounds, so one that has been made can seem unstable, most of all where that element is among its competing phases.", "r²SCAN can give a metal moments that are too large, or that the real one lacks, and can choose the wrong order."], "caution": "Some of these results are doubtful; see the notes after them.", "values": {"sites": {"Ti": {"Vzz_1e21_V_per_m2": 2.0, "asymmetry": 0.52, "isotope": "49Ti", "quadrupole_coupling_size_MHz": 11.9, "highest_NQR_line_MHz": 2.48}, "Co": {"Vzz_1e21_V_per_m2": 1.96, "asymmetry": 0.23, "isotope": "59Co", "quadrupole_coupling_size_MHz": 19.9, "highest_NQR_line_MHz": 4.25}, "Al": {"Vzz_1e21_V_per_m2": -0.92, "asymmetry": 0.01, "Vzz_axis": "along c", "isotope": "27Al", "quadrupole_coupling_size_MHz": 3.25, "highest_NQR_line_MHz": 0.976}}}, "structure": {"cell": {"a": 2.837, "c": 6.85}, "sites": [["Ti", "1a", 0, 0, 0], ["Co", "1b", 0, 0, 0.5], ["Al", "2h", 0.5, 0.5, 0.2938]], "relaxed_in": "r²SCAN", "starting_structure": "a calculated one from the Alexandria database"}, "ground_state": {"method": "r²SCAN", "program": "dft", "energy_above_hull_meV_per_atom": 51, "magnetic_order": "antiferromagnetic", "kind_of_order_is_decided_in_this_method": false}, "notes_on_the_results": {"notes": ["By Löwdin's projections, Al's p orbital along the axis of Vzz holds 0.88 electrons, and the two across it 0.79 each on average. These counts move charge from anions to cations, so they compare only between sites with like neighbours, and to about 0.03 electron. In our tests an imbalance of under 0.2 electron followed the gradient poorly.", "At Ti and Co, a coarser mesh of k-points may change the gradient by up to a quarter, or by 0.04 × 10²¹ V/m² where it is small.", "The remaining notes are on the crystal's structure and ground state.", "The magnetic order is undecided, since the lowest states are too close to rank with confidence.", "In its magnetic order, a distortion strains the crystal by up to 0.9%, which is averaged out in the structure that is given."]}, "run_times": {"this_property": ["r²SCAN single point with electric field gradients, 2 runs (8 atoms, spin-polarised): 3.8 min (1,666 k-points) and 6.9 min (3,564 k-points) on 16 vCPUs (AMD EPYC).", "r²SCAN single point (8 atoms, 2,304 k-points, spin-polarised): 5.1 min on 16 vCPUs (AMD EPYC).", "Together these used 4.2 vCPU-hours."]}}